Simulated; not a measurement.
{"formula": "Ta3RuB7", "space_group": "Cmcm", "property": "relaxed structure and formation energy", "method": {"name": "r²SCAN", "program": "dft", "known_error": "On alloys and other crystals with few anions or none in our tests, it missed measured formation enthalpies by 0.05 eV per atom and volumes by 1.5% on average. Its competing phases and elements may have used any of our builds. Put on one zero, their energies agreed within 0.13 meV per atom in nine of ten, but about one magnetic run in fifty ended in another state."}, "notes": ["A learned potential took the relaxation's first steps, and DFT finished it. No distortion of lower symmetry was looked for, except any that an order of spins or orbitals brings, so the crystal may be unstable against one.", "The values with spin–orbit coupling rest on a further run, with no atom moved. All the others leave it out.", "The hull is built from a list of measured and predicted phases of these elements, in the same method. Most of those were relaxed by a learned potential and then loosely by DFT, which in a few left the potential's cell as it was.", "In our tests the cohesive energies of 22 transition metals missed by 0.4 eV per atom on average, and a compound carries its elements' errors in proportion.", "The states at the Fermi level are averaged over about 0.1 eV.", "A label such as Ta1 counts that element's sites, in the structure's order.", "The formation energy is relative to bcc Ta, hcp Ru and α-rhombohedral B.", "Our list of phases has no other structure of this formula, so none was compared."], "structure": {"cell": {"a": 3.242, "b": 14.362, "c": 8.869}, "sites": [["Ta", "4c", 0, 0.2487, 0.25], ["Ta", "8f", 0, 0.3911, 0.5549], ["Ru", "4c", 0, 0.4511, 0.25], ["B", "4c", 0, 0.0734, 0.25], ["B", "8f", 0, 0.0136, 0.5914], ["B", "8f", 0, 0.1346, 0.6492], ["B", "8f", 0, 0.2281, 0.5344]], "relaxed_in": "r²SCAN", "before_relaxation": {"source": "a calculated one from the Alexandria database", "space_group": "Cmcm", "cell": {"a": 3.26, "b": 14.484, "c": 8.886}, "sites": [["Ta", "4c", 0, 0.2489, 0.25], ["Ta", "8f", 0, 0.3908, 0.5559], ["Ru", "4c", 0, 0.4507, 0.25], ["B", "4c", 0, 0.0734, 0.25], ["B", "8f", 0, 0.0132, 0.5916], ["B", "8f", 0, 0.1345, 0.6492], ["B", "8f", 0, 0.2279, 0.5341]]}}, "values": {"formation_energy_eV_per_atom": -0.564, "energy_above_hull_meV_per_atom": 113, "cohesive_energy_eV_per_atom": 7.25, "band_gap_eV": 0.0, "states_at_fermi_level_per_eV_per_atom": 0.21, "unenhanced_sommerfeld_coefficient_mJ_per_K2_per_mol_of_atoms": 0.49, "density_g_per_cm3": 11.57, "volume_Å3_per_atom": 9.39, "magnetic_order": "none", "formation_energy_with_spin_orbit_eV_per_atom": -0.558, "band_gap_with_spin_orbit_eV": 0.0, "states_at_fermi_level_with_spin_orbit_per_eV_per_atom": 0.21, "dimensions_of_bonding": 3, "is_polar": false, "nearest_neighbours_Å": {"B–B": 1.67, "Ru–B": 2.21, "Ta–B": 2.35}, "neighbours": {"Ta1": "11 B at 2.50 to 2.54 Å, 1 Ru at 2.91 Å and 8 Ta (4 at 3.11, 2 at 3.24 and 2 at 3.39 Å)", "Ta2": "11 B at 2.35 to 2.49 Å, 2 Ru at 2.84 and 2.85 Å and 7 Ta at 3.11 to 3.46 Å", "Ru": "10 B (4 at 2.21, 4 at 2.22 and 2 at 2.39 Å) and 5 Ta (2 at 2.84, 2 at 2.85 and 1 at 2.91 Å)", "B1": "2 B at 1.88 Å (97° apart), 2 Ru at 2.39 Å and 5 Ta (4 at 2.43 and 1 at 2.52 Å)", "B2 and B3": "3 B at 1.67 to 1.88 Å, 2 Ru at 2.21 to 2.22 Å and 4 Ta at 2.41 to 2.50 Å", "B4": "3 B (1 at 1.69 and 2 at 1.84 Å) and 6 Ta at 2.35 to 2.54 Å"}, "shortest_distances_of_other_pairs_Å": {"Ru–Ru": 3.24}, "lowest_mixture_of_other_formulas": [{"formula": "Ta5B12", "space_group": "R-3m", "share_of_atoms": 0.752, "formation_energy_eV_per_atom": -0.711, "structure_is_from": "our own calculations"}, {"formula": "Ta7Ru6B8", "space_group": "P6/m", "share_of_atoms": 0.155, "formation_energy_eV_per_atom": -0.707, "structure_is_from": "the Materials Project"}, {"formula": "RuB", "space_group": "P-6m2", "share_of_atoms": 0.093, "formation_energy_eV_per_atom": -0.356, "structure_is_by_analogy": true}], "energy_above_that_mixture_meV_per_atom": 113}, "notes_on_the_results": {"notes": ["No lower state came from starting with parallel or opposed spins."]}, "run_times": {"relaxation_and_ground_state": ["The learned potential PET-MAD, first guess at the structure, which DFT may not use (22 atoms): 8 s on 4 vCPUs (AMD EPYC).", "r²SCAN single point, 2 runs (22 atoms): 12 s (192 k-points, light settings) and 19 s (81 k-points, spin-polarised) on 4 vCPUs (Intel Xeon).", "r²SCAN single point, 9 runs: from 8 s (22 atoms, 192 k-points, spin-polarised, light settings) to 45 s (44 atoms, 96 k-points, spin-polarised, light settings) on 16 vCPUs (Intel Xeon), summing to 3.2 min.", "r²SCAN relaxation (22 atoms, 240 k-points, 5 steps): 21 s on 16 vCPUs (Intel Xeon).", "r²SCAN single point with band energies (22 atoms, 240 k-points, bands at 208 k-points): 17 s on 16 vCPUs (Intel Xeon).", "r²SCAN single point with density of states (22 atoms, 108 k-points, 864-point k-mesh for the density of states): 12 s on 16 vCPUs (Intel Xeon).", "r²SCAN+SOC single point with density of states (22 atoms, 108 k-points, 864-point k-mesh for the density of states): 79 s on 16 vCPUs (Intel Xeon).", "Together these used 89 vCPU-minutes."]}}